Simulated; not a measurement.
{"formula": "Pt12In3Sb", "space_group": "P4/mmm", "property": "Bader charges", "method": {"name": "r²SCAN, with Bader's analysis of the density", "program": "our DFT code", "known_error": "In our tests on over 100 crystals, our DFT code's and VASP's mean charges of an element differed by 0.01 e in the median, and by about 0.3 e at most, in perchlorates, where our DFT code's match a calculation with all the electrons."}, "notes": ["A Bader charge is not an oxidation state: in a salt it's usually smaller, and in an alloy it also counts how the atoms share the space.", "Our own script averages the atoms' charges, and gives any maximum of the density on a bond between two like atoms of a non-metal or metalloid to those atoms.", "Electrons between the atoms, as in an electride, count as an atom's unless the density has a maximum there.", "The values leave out spin–orbit coupling."], "structure": {"cell": {"a": 4.018, "c": 16.108}, "sites": [["Pt", "1a", 0, 0, 0], ["Pt", "1b", 0, 0, 0.5], ["Pt", "2g", 0, 0, 0.2499], ["Pt", "4i", 0, 0.5, 0.1241], ["Pt", "4i", 0, 0.5, 0.3741], ["In", "1c", 0.5, 0.5, 0], ["In", "2h", 0.5, 0.5, 0.2464], ["Sb", "1d", 0.5, 0.5, 0.5]], "relaxed_in": "r²SCAN", "starting_structure": "a calculated one from the Alexandria database"}, "values": {"mean_charges_e": {"Pt": -0.38, "In": 1.14, "Sb": 1.09}, "mean_basin_volumes_Å3": {"Pt": 17.2, "In": 12.8, "Sb": 14.8}}, "ground_state": {"method": "r²SCAN", "program": "our DFT code", "energy_above_hull_meV_per_atom": 12, "magnetic_order": "none"}, "run_times": {"this_property": ["Our DFT code, r²SCAN single point with Bader charges (16 atoms, 864 k-points): 19 s on 16 vCPUs (AMD EPYC)."]}}